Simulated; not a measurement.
{"formula": "V3Pt", "space_group": "Pm-3n", "property": "phonon-limited electrical resistivity", "method": {"name": "An attempt at harmonic phonons and their coupling to the electrons by linear response in r²SCAN, without spin–orbit coupling, and then at the Boltzmann equation, whose result our own script scales to the converged plasma energy", "program": "dft", "known_error": "In our tests it gave 0.35 to 1.6 times the measured resistivities of 37 compounds, and typically 0.85 times."}, "notes": ["The remaining notes are on the crystal's structure and ground state.", "r²SCAN can give a metal moments that are too large, or that the real one lacks, and can choose the wrong order."], "caution": "Some of these results are doubtful; see the notes after them.", "structure": {"cell": {"a": 4.794}, "sites": [["V", "6c", 0.25, 0, 0.5], ["Pt", "2a", 0, 0, 0]], "relaxed_in": "r²SCAN", "starting_structure": "a measured one from the Crystallography Open Database"}, "values": {"resistivity_300K_microohm_cm": null}, "ground_state": {"method": "r²SCAN", "program": "dft", "energy_above_hull_meV_per_atom": 0, "magnetic_order": "antiferromagnetic"}, "notes_on_the_results": {"notes": ["No value is given. The ground state has moments, which a run in PBEsol didn't keep, and this calculation is of the crystal without them.", "The run's numbers follow all the same. They may be far off.", "The DFT code relaxed the crystal again in r²SCAN, where its volume is 0.7% smaller. Linear response gave its harmonic phonons and their coupling to the electrons, on a mesh that stands for a supercell 14 Å wide. The electrons' smearing of 0.4 eV, with which the phonons were calculated, can hide a weak charge-density wave. For the sums over the Fermi surface, the phonons and their coupling were interpolated onto a much denser mesh.", "By the Boltzmann equation, phonons give a perfect crystal 151 μΩ cm at 300 K.", "Carriers, in r²SCAN: a plasma energy of 2.95 eV, 2.13 states per eV per atom at the Fermi level, and a root mean square speed of 0.15 × 10⁶ m/s. The density of states is averaged over much less than 0.1 eV, and a mean over that range differs from it.", "Scattering: λ = 1.63, and λ_tr = 1.61 with each collision counted by how much it turns the current. Half of λ_tr comes from phonons under 24.6 meV. The lifetime, by Drude's formula, is 3.71 fs.", "In μΩ cm, the resistivity is 1207 λ_tr over the square of the plasma energy in eV, times 0.93 for how fully 300 K excites the phonons, and times 0.73 for the rest: the current favours the states that scatter least, and the bands change within kT of the Fermi level. With only the temperature and the phonons' excitation changed, as in Ziman's formula, it rises by 0.384% per K at 300 K, and falls to 16.6 μΩ cm at 77 K, where that formula errs high. Half of the resistivity at 77 K comes from phonons under 22.0 meV.", "The mean free path, weighted by the current, is 0.981 nm. That is so short that a real crystal's resistivity would begin to saturate, below this value. A square wire 8 nm wide along an edge of the cubic cell would have 164 μΩ cm, if its walls scatter every electron diffusely. Wires in other directions may differ: in our two tests on cubic metals, they gave up to 7% more in NiAl, and about twice as much in ReO₃.", "By Drude's formula, the resistivity is scaled from the plasma energy on the Fermi surface's mesh to the converged one. The mean free path isn't scaled, and its change with the mesh isn't given. With an eighth of the points on the mesh for the Fermi surface, the resistivity comes out 1% lower, and the wire's differs by 1%. The density of states on the mesh for the Fermi surface is 4% above the converged one, so λ is probably about as much too high. The figure that is given for the states at the Fermi level is the converged one, and not the mesh's. The phonons' own mesh wasn't refined. The phonons were calculated directly at none of the wavevectors that would double the primitive cell, so an instability there could be missed.", "Its λ is over 1.3, and one so large is often overstated. In our test, three compounds with one got about two to four times the λ that measurements give. The resistivity rises with λ. The Fermi level lies on a narrow peak, where the density of states is 72% above its mean over about 0.2 eV either way. The smeared phonons don't feel that peak, and scattering would wash it out, so λ may be too high. Spin fluctuations are left out, and if they are strong here they would add to the resistivity. Spin–orbit coupling is left out, which may matter with Pt."]}, "run_times": {"this_property": ["r²SCAN single point, 2 runs (8 atoms): 4 s (5×5×5 k-mesh) and 7 s (864 k-points) on 4 vCPUs (AMD EPYC).", "r²SCAN relaxation (8 atoms, 500 k-points, 5 steps): 9 s on 4 vCPUs (AMD EPYC).", "r²SCAN DFPT electron–phonon coupling with its ground state, Boltzmann resistivity and Eliashberg equations (8 atoms, 6×6×6 k-mesh, 3×3×3 q-mesh, 18×18×18 fine k- and q-mesh): 6.8 min on 16 vCPUs (AMD EPYC).", "Together these used 1.8 vCPU-hours."]}}